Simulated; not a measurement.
{"formula": "LuPtP", "space_group": "P-6m2", "property": "optical response and colour of a metal", "method": {"name": "r²SCAN", "program": "dft", "known_error": "In our tests on 21 metals, its reflectance near 633 nm missed the measured one by 4 percentage points in the median, but by 19 to 28 in copper, TiN and AuAl₂, and in an earlier test by 38 in VN."}, "notes": ["The spectrum is that of independent particles, without local fields or spin–orbit coupling. The free electrons' damping isn't calculated, but taken as 0.1 eV. The transitions between bands are smeared by 0.1 eV, and their lifetimes, which would smooth peaks and dips, are left out.", "A reflectance is a flat surface's at normal incidence, and the colour is that of its mirror reflection in daylight. They and ε are means over polarisations. The film is free-standing and has that mean ε, and the sunlight is AM1.5G. The sphere is far smaller than the wavelength, and a value for a range is a mean over photon energy.", "The lowest plasmon is taken as the first energy at which ε₁ rises through zero with an ε₂ under 2, or under 5 if that zero is sharp. The strongest peak of energy loss can lie far higher."], "structure": {"cell": {"a": 4.068, "c": 3.803}, "sites": [["Lu", "1a", 0, 0, 0], ["Pt", "1d", "1/3", "2/3", 0.5], ["P", "1f", "2/3", "1/3", 0.5]], "relaxed_in": "r²SCAN", "starting_structure": "a calculated one from the Materials Project"}, "values": {"unscreened_plasma_energy_of_free_electrons_eV": 4.63, "least_unscreened_plasma_energy_over_polarisations_eV": 4.55, "polarisation_of_plasmon_and_onset": "along c", "lowest_plasmon_eV": 1.25, "interband_onset_eV": 1.37, "width_of_clear_window_above_plasmon_eV": 0.13, "reflectance_percent": {"450 nm": 39, "550 nm": 44, "633 nm": 46, "650 nm": 45}, "permittivity_at_633_nm": {"ε1": 3.4, "ε2": 15}, "interband_ε2": {"0.5 eV": 17, "0.75 eV": 23, "1 eV": 13, "1.25 eV": 4.3, "1.5 eV": 10, "2 eV": 14, "3 eV": 8.1, "5 eV": 9.4}, "colour_CIELAB": {"L*": 72, "a*": 1, "b*": 6, "C*": 6}, "sunlight_absorbed_by_an_opaque_piece_percent": 52, "daylight_through_a_10_nm_film_percent": 35, "width_of_hyperbolic_range_eV": 0.0, "absorption_of_a_small_sphere_in_water_um2_per_um3": {"400 to 700 nm": 18, "700 to 1350 nm": 9.7}, "mean_interband_ε2_from_800_to_2500_nm": 13}, "ground_state": {"method": "r²SCAN", "program": "dft", "energy_above_hull_meV_per_atom": 0, "magnetic_order": "none"}, "notes_on_the_results": {"notes": ["The free electrons' plasma energy is 4.63 eV (4.6 across c and 4.8 along c). The plasmon is given for light polarised along c, since no other principal axis has a lower one. With the transitions between bands, the lowest plasmon lies at 1.25 eV, where that polarisation's ε₁ rises through zero and ε₂, with the free electrons' part, is 1.5. By axis, the lowest plasmons are: none under 8 eV (a zero at 1.27 eV is too damped) across c and 1.25 eV along c.", "Up to 8 eV, the mean ε₂ of the transitions between bands has local peaks of 23 at 0.8 eV, 15 at 1.8 eV and 11 at 5.3 eV. For light polarised along c, the ε₂ of the transitions between bands first reaches 1 at 1.37 eV. It stays under 1 from the plasmon up to 1.37 eV, which is a clear window of 0.13 eV.", "At 633 nm, by axis, ε is 1.4 + 18i across c and 7.6 + 9.7i along c. Depending on the polarisation, it reflects 50% across c and 36% along c, a contrast of 15 points by the unrounded values.", "Between 0.5 and 5 eV, a small sphere of it in water absorbs with its most prominent peak at 1.15 eV, where its cross-section for each volume is 29 μm² per μm³ and ε is −3.4 + 1.8i for the polarisation that absorbs most. The sphere's plasmon needs ε₁ near −3.5 and a small ε₂.", "From 5.49 eV to 6.90 eV, ε₁ is negative for one polarisation and positive for another, and that is the widest of several such stretches. But to count as hyperbolic it has to be larger in size than ε₂ in both, and no such range is 0.05 eV wide. Within that stretch it comes nearest at 5.80 eV, where ε is −1.3 + 9.4i across c and 2.3 + 5.2i along c."]}, "run_times": {"this_property": ["r²SCAN single point with independent-particle optics (3 atoms, 1,452 k-points, 27 empty bands): 3.7 min on 4 vCPUs (AMD EPYC)."]}}